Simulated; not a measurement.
{"formula": "Cs3CuCl5", "space_group": "Ibam", "property": "effective masses", "method": {"name": "r²SCAN+rVV10 without spin–orbit coupling or phonons, as the bare bands' conductivity masses, averaged over each edge's carriers at 300 K", "program": "The DFT code and BoltzTraP2 26.3.1"}, "notes": ["A carrier's mass is the harmonic mean over directions.", "The distance to the next band is the least at one k-point, among the states within 0.1 eV of the edge.", "A density-of-states mass is that of one band with both spins which would hold as many carriers.", "The moments are held in their order, which a real crystal may have lost at 300 K. Another order, even of nearly the same energy, can halve or double a heavy mass.", "Values are capped at 50 mₑ. A heavier mass is only rough, and the interpolation's noise can make it far too light.", "Coordinates of k are in the reciprocal axes of the conventional cell.", "The remaining notes are on the crystal's structure and ground state.", "Without a U, the gap in r²SCAN+rVV10 of a compound with moments on an open d shell can be several times too narrow.", "r²SCAN+rVV10 can choose the wrong magnetic order, or give one to a crystal that really has none."], "caution": "Some of these results are doubtful; see the notes after them.", "values": {"electron_mass_mₑ": "over 50", "electron_masses_by_direction_mₑ": {"along c": 39, "along a": "over 50", "along b": "over 50"}, "electron_density_of_states_mass_mₑ": 13, "effective_density_of_conduction_states_at_300_K_per_cm3": 1.2e+21, "conduction_bottom_at": "zone-boundary point k = (0, 0, 1)", "distance_to_the_next_conduction_band_of_its_spin_eV": 0.0, "distance_to_the_conduction_bottom_of_the_other_spin_eV": 4.35, "hole_mass_mₑ": 5.7, "hole_masses_by_direction_mₑ": {"along c": 4.3, "along b": 4.5, "along a": 14}, "hole_density_of_states_mass_mₑ": 3.7, "effective_density_of_valence_states_at_300_K_per_cm3": 1.8e+20, "valence_top_at": "Γ", "distance_to_the_next_valence_band_of_its_spin_eV": 0.0, "distance_to_the_valence_top_of_the_other_spin_eV": 0.15}, "structure": {"cell": {"a": 8.971, "b": 9.137, "c": 14.613}, "sites": [["Cs", "4a", 0, 0, 0.25], ["Cs", "8j", 0.1674, 0.3391, 0], ["Cu", "4b", 0.5, 0, 0.25], ["Cl", "4c", 0, 0, 0], ["Cl", "16k", 0.1216, 0.349, 0.3446]], "relaxed_in": "r²SCAN+rVV10", "starting_structure": "a calculated one from the Alexandria database"}, "ground_state": {"method": "r²SCAN+rVV10", "program": "dft", "energy_above_hull_meV_per_atom": 24, "magnetic_order": "ferromagnetic", "kind_of_order_is_decided_in_this_method": false}, "notes_on_the_results": {"notes": ["Electrons, whose edge lies at the zone-boundary point k = (0, 0, 1): 38.8 mₑ along c, 64 along a and 120 along b, with a harmonic mean of 60. Their density-of-states mass, that of one band with both spins which would hold as many carriers as all their valleys do, is 13.2 mₑ. At the edge's own wavevector, the next band of its spin lies 0.01 eV higher. Among the states within 0.1 eV of the edge, that vertical distance falls to zero. The other spin's edge lies about 4.35 eV higher.", "The gap of these bands, 0.69 eV, is well under HSE06's, 2.29, but HSE06 can overstate the gaps of such compounds, so either may be the nearer.", "The remaining notes are on the crystal's structure and ground state.", "The crystal's relaxation began in space group I4/mcm with 18 atoms in the primitive cell, and didn't keep that symmetry.", "The magnetic order is undecided, since the lowest states are too close to rank with confidence."], "on_the_method": {"known_error": "We have no test on magnets or on bands as narrow as its electrons' and holes', whose masses depend strongly on the functional, and whose real carriers often hop as small polarons."}}, "run_times": {"this_property": ["r²SCAN+rVV10 single point with band energies, 5 runs (18 atoms, 72 k-points, spin-polarised): from 33 s (bands at 27 k-points) to 2.5 min (bands at 320 k-points) on 16 vCPUs (Intel Xeon), summing to 7.2 min.", "BoltzTraP2, band interpolation and Boltzmann transport (18 atoms, 19 bands, 214 irreducible k-points): 7 s on 4 vCPUs (AMD EPYC).", "Together these used 1.9 vCPU-hours."]}}